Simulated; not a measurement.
{"formula": "WOCl4", "space_group": "I4", "property": "relaxed structure and ground state", "method": {"name": "RPBE", "program": "dft", "in_general": "The crystal is relaxed with density functional theory in a plane-wave PAW code, using RPBE, a GGA functional, with spin. DFT starts from a learned potential's guess (PET-MAD or PET-OMat) where that lies near the starting structure, and from the starting structure too where the guess goes far. A few collinear magnetic orders are tried wherever a moment survives, and the relaxation keeps the starting symmetry unless such an order lowers it. All this is at 0 K, for perfectly ordered crystals, without zero-point energy, spin–orbit coupling, a Hubbard U or long-range dispersion forces."}, "caution": "Some of these results are doubtful; see the notes after them.", "values": {"volume_Å3_per_atom": 42.12, "density_g_per_cm3": 2.24, "formation_energy_eV_per_atom": -1.216, "band_gap_eV": 1.94, "least_direct_gap_eV": 1.94, "magnetic_order": "none"}, "structure": {"cell": {"a": 9.506, "c": 5.594}, "sites": [["W", "2a", 0, 0, 0], ["O", "2a", 0, 0, 0.3028], ["Cl", "8c", 0.0275, 0.7652, 0.9034]], "relaxed_in": "RPBE", "starting_structure": "a measured one from the Crystallography Open Database", "before_relaxation": {"space_group": "I4", "cell": {"a": 8.48, "c": 3.995}, "sites": [["W", "2a", 0, 0, 0], ["O", "2a", 0, 0, 0.455], ["Cl", "8c", 0.0669, 0.7416, 0.9211]]}}, "measured": ["Measured at an unlisted temperature: a = 8.480 Å and c = 3.995 Å (Hess and Hartung, Zeitschrift für anorganische und allgemeine Chemie 344, 157, 1966; COD 1537407). The relaxed volume is 76.0% larger. In the measured cell, the relaxed fractional coordinates put every atom within 0.46 Å of its measured place."], "notes_on_the_results": {"notes": ["Relaxed WOCl₄: space group I4, 6 atoms in the primitive cell, 42.12 Å³ per atom, 2.24 g/cm³", "Neighbours: W has 1 O at 1.69 Å and 4 Cl at 2.31 Å [WOCl₄ square pyramid]. O has 1 W at 1.69 Å. Cl has 1 W at 2.31 Å.", "The strongest bonds, judged by their lengths, form separate WOCl₄ groups, and the shortest contact between those is W–O at 3.90 Å.", "DFT ends in this structure from a learned potential's guess, which lay near the starting structure.", "Formation energy: −1.216 eV per atom, from bcc W (space group Im-3m), O₂ molecules and Cl₂ molecules.", "Magnetism: no moments survive from a start with parallel spins.", "Band gap (RPBE): 1.94 eV, direct, at Γ."], "on_the_method": {"caveats": ["Its layers, chains or molecules are all but unbound in this functional, so its volume probably depends on where the relaxation stopped."]}}, "run_times": {"this_calculation": ["RPBE single point (6 atoms, 81 k-points, spin-polarised): 4 s on 4 vCPUs (AMD EPYC).", "RPBE relaxation, unconverged (6 atoms, 81 k-points, 30 steps): 43 s on 4 vCPUs (AMD EPYC).", "RPBE relaxation, 2 runs (6 atoms): 13 s (160 k-points, 3 steps) and 14 s (45 k-points, 10 steps) on 4 vCPUs (AMD EPYC).", "RPBE single point with band energies, 2 runs (6 atoms, 32 k-points): 2 s (bands at 3 k-points) and 5 s (bands at 42 k-points) on 4 vCPUs (AMD EPYC).", "Together these used 5.4 vCPU-minutes."]}}